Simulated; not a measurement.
{"formula": "CsNa2CuO2", "space_group": "Pnnm", "property": "Bader charges", "method": {"name": "r²SCAN, with Bader's analysis of the density", "program": "our DFT code", "known_error": "In our tests on over 100 crystals, our DFT code's and VASP's mean charges of an element differed by 0.01 e in the median, and by about 0.3 e at most, in perchlorates, where our DFT code's match a calculation with all the electrons."}, "notes": ["A Bader charge is not an oxidation state: in a salt it's usually smaller, and in an alloy it also counts how the atoms share the space.", "Our own script averages the atoms' charges, and gives any maximum of the density on a bond between two like atoms of a non-metal or metalloid to those atoms.", "The remaining notes are on the crystal's structure and ground state.", "r²SCAN binds monovalent Cu in oxides too weakly against divalent Cu and the metal, by about 0.1 eV for each Cu atom in our test against measurement. So it makes Cu₂O unstable against CuO and Cu, though the real one is stable.", "r²SCAN puts Cu's and Ag's filled d levels too high, so such a compound's gap is typically 0.8 to 1.5 eV too narrow, and can close."], "values": {"mean_charges_e": {"Cs": 0.73, "Na": 0.85, "Cu": 0.32, "O": -1.37}, "mean_basin_volumes_Å3": {"Cs": 34.6, "Na": 9.3, "Cu": 21.9, "O": 19.0}}, "structure": {"cell": {"a": 5.672, "b": 9.599, "c": 4.154}, "sites": [["Cs", "2a", 0, 0, 0], ["Na", "4g", 0.49, 0.219, 0], ["Cu", "2c", 0, 0.5, 0], ["O", "4g", 0.1648, 0.6596, 0]], "relaxed_in": "r²SCAN", "starting_structure": "a calculated one from the Alexandria database"}, "ground_state": {"method": "r²SCAN", "program": "our DFT code", "energy_above_hull_meV_per_atom": 3, "magnetic_order": "none"}, "run_times": {"this_property": ["Our DFT code, r²SCAN single point with Bader charges (12 atoms, 168 k-points): 33 s on 4 vCPUs (Intel Xeon)."]}}